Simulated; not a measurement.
{"formula": "La2MnO5", "space_group": "P2_1/c", "property": "band gap and magnetic moments under pressure", "method": {"name": "r²SCAN+U (U = 1.7 eV on Mn), from cells of slightly less and more volume with the shape and atoms relaxed, at 0 K", "program": "dft", "known_error": "In our tests of r²SCAN on nine mostly stiff crystals without moments, the gap's dE/d ln V was on average 1.0 eV from the measured one and its dE/dP 7 meV per GPa, though a soft crystal's error per GPa can be many times that, and those tests say nothing of a magnet's slopes."}, "notes": ["The remaining notes are on the crystal's structure and ground state.", "In our tests on oxides, the gap in r²SCAN with a U missed measured ones by 0.5 eV on average, and was about as often too wide as too narrow.", "r²SCAN+U can choose the wrong magnetic order, or give one to a crystal that really has none."], "caution": "Some of these results are doubtful; see the notes after them.", "structure": {"cell": {"a": 9.568, "b": 5.641, "c": 7.595, "beta": 101.07}, "sites": [["La", "4e", 0.0773, 0.2348, 0.3908], ["La", "4e", 0.3316, 0.7533, 0.9589], ["Mn", "4e", 0.3616, 0.2484, 0.2147], ["O", "4e", 0.067, 0.6957, 0.892], ["O", "4e", 0.2145, 0.0329, 0.1502], ["O", "4e", 0.2328, 0.0092, 0.7098], ["O", "4e", 0.3635, 0.1832, 0.4653], ["O", "4e", 0.4868, 0.5253, 0.7111]], "relaxed_in": "r²SCAN+U (U = 1.7 eV on Mn)", "starting_structure": "a guess, made by putting other elements into another crystal's structure, and relaxing or resizing it with learned potentials"}, "values": {"gap_slope_with_pressure_meV_per_GPa": -4.0, "gap_slope_with_log_volume_eV": 0.5, "least_direct_gap_slope_with_log_volume_eV": 0.5, "log_moment_slope_with_log_volume": 0.32, "hydrostatic_bulk_modulus_GPa": 128}, "ground_state": {"method": "r²SCAN+U", "program": "dft", "energy_above_hull_meV_per_atom": 0, "band_gap_eV": 1.75, "magnetic_order": "antiferromagnetic"}, "notes_on_the_results": {"notes": ["With 2% less and more volume (steps of 0.02 in ln V), and the shape and atoms relaxed, in the same magnetic order, the pressure changes by +2.69 and −2.42 GPa, which is a bulk modulus of 128 GPa. Each 1% of volume changes a by 0.58%, b by 0.33% and c by 0.06%, and the angles too.", "The r²SCAN+U gap changes by −13 meV when squeezed and by +7 meV when stretched, so dE/d ln V is 0.50 eV and dE/dP is −4.0 meV per GPa. The two sides differ, so that slope is rough.", "The gap stays direct, so the least direct gap has nearly the same slope.", "The integral of the spin density's size, which is 0.41 μB per atom, changes by −0.63% when squeezed and by +0.66% when stretched, so d ln m/d ln V is 0.32.", "A slope of under 1 eV in the volume is within the method's error, so even its sign is unsure.", "The remaining notes are on the crystal's structure and ground state.", "In rougher runs, whose k-points may differ, another magnetic order lies only 0.4 meV per Mn below the one that is given, and has a gap in r²SCAN+U that is about 0.5 eV narrower."]}, "run_times": {"this_property": ["r²SCAN+U relaxation in a fixed cell, 9 runs (32 atoms, 96 k-points, spin-polarised): from 78 s (5 steps) to 2.7 min (3 steps) on 16 vCPUs (AMD EPYC), summing to 18 min.", "r²SCAN+U single point with band energies, 3 runs (32 atoms, 96 k-points, bands at 48 k-points, spin-polarised): 55 to 62 s each on 16 vCPUs (AMD EPYC), summing to 3.0 min.", "Together these used 5.7 vCPU-hours."]}}